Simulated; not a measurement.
{"formula": "Nb10Ge7", "space_group": "P-3m1", "property": "relaxed structure and formation energy", "method": {"name": "r²SCAN", "program": "dft", "known_error": "On alloys and other crystals with few anions or none in our tests, it missed measured formation enthalpies by 0.05 eV per atom and volumes by 1.5% on average. Its competing phases and elements may have used any of our builds. Put on one zero, their energies agreed within 0.13 meV per atom in nine of ten, but about one magnetic run in fifty ended in another state."}, "notes": ["A learned potential took the relaxation's first steps, and DFT finished it. No distortion of lower symmetry was looked for, except any that an order of spins or orbitals brings, so the crystal may be unstable against one.", "The hull is built from a list of measured and predicted phases of these elements, in the same method. Most of those were relaxed by a learned potential and then loosely by DFT, which in a few left the potential's cell as it was.", "In our tests the cohesive energies of 22 transition metals missed by 0.4 eV per atom on average, and a compound carries its elements' errors in proportion.", "The states at the Fermi level are averaged over about 0.1 eV.", "A label such as Nb1 counts that element's sites, in the structure's order.", "The formation energy is relative to bcc Nb and diamond Ge."], "values": {"formation_energy_eV_per_atom": -0.522, "energy_above_hull_meV_per_atom": 5, "cohesive_energy_eV_per_atom": 5.9, "band_gap_eV": 0.0, "states_at_fermi_level_per_eV_per_atom": 0.44, "unenhanced_sommerfeld_coefficient_mJ_per_K2_per_mol_of_atoms": 1.03, "density_g_per_cm3": 8.39, "volume_Å3_per_atom": 16.73, "magnetic_order": "none", "dimensions_of_bonding": 3, "is_polar": false, "nearest_neighbours_Å": {"Nb–Ge": 2.52, "Nb–Nb": 2.69}, "neighbours": {"Nb1": "8 Nb (2 at 2.69 and 6 at 3.17 to 3.24 Å) and 6 Ge (2 at 2.74, 2 at 2.77 and 2 at 2.78 Å)", "Nb2": "8 Nb (2 at 2.69 and 6 at 3.20 to 3.26 Å) and 6 Ge (4 at 2.74 and 2 at 2.79 Å)", "Nb3, Nb4 and Nb5": "6 Ge at 2.52 to 3.00 Å and 10 Nb at 3.17 to 3.57 Å", "Ge1 and Ge2": "6 Nb at 2.52 Å [octahedron]", "Ge3, Ge4 and Ge5": "9 Nb at 2.70 to 3.00 Å"}, "shortest_distances_of_other_pairs_Å": {"Ge–Ge": 3.15}, "lowest_mixture_of_other_formulas": [{"formula": "Nb5Ge3", "space_group": "I4/mcm", "share_of_atoms": 0.874, "formation_energy_eV_per_atom": -0.555, "structure_is_from": "Alexandria"}, {"formula": "NbGe2", "space_group": "P6_222", "share_of_atoms": 0.126, "formation_energy_eV_per_atom": -0.329, "structure_is_from": "the Materials Project"}], "energy_above_that_mixture_meV_per_atom": 5}, "structure": {"cell": {"a": 13.525, "c": 5.387}, "sites": [["Nb", "6g", 0.3313, 0, 0], ["Nb", "6h", 0.3358, 0, 0.5], ["Nb", "6i", 0.0877, 0.9123, 0.2708], ["Nb", "6i", 0.2455, 0.7545, 0.7725], ["Nb", "6i", 0.4205, 0.5795, 0.2297], ["Ge", "1a", 0, 0, 0], ["Ge", "2d", "1/3", "2/3", 0.5034], ["Ge", "6i", 0.1302, 0.8698, 0.7511], ["Ge", "6i", 0.2029, 0.7971, 0.2585], ["Ge", "6i", 0.4636, 0.5364, 0.7533]], "relaxed_in": "r²SCAN", "before_relaxation": {"source": "a calculated one from the Alexandria database", "space_group": "P-3m1", "cell": {"a": 13.6, "c": 5.427}, "sites": [["Nb", "6g", 0.3316, 0, 0], ["Nb", "6h", 0.3356, 0, 0.5], ["Nb", "6i", 0.0877, 0.9123, 0.2706], ["Nb", "6i", 0.2455, 0.7545, 0.7722], ["Nb", "6i", 0.4206, 0.5794, 0.2295], ["Ge", "1a", 0, 0, 0], ["Ge", "2d", "1/3", "2/3", 0.503], ["Ge", "6i", 0.1302, 0.8698, 0.7513], ["Ge", "6i", 0.2029, 0.7971, 0.2578], ["Ge", "6i", 0.4636, 0.5364, 0.7529]]}}, "notes_on_the_results": {"notes": ["Another structure of this formula, one from the Materials Project in space group P-31m, lies 3 meV per atom above the crystal, which counts as a tie, and has nearly the same volume.", "The relaxed crystal is itself among the listed phases, one from the Materials Project, and the Materials Project or the COD lists a sample in its space group.", "No lower state came from starting with parallel or opposed spins."]}, "run_times": {"relaxation_and_ground_state": ["The learned potential PET-MAD, first guess at the structure, which DFT may not use (51 atoms): 15 s on 4 vCPUs (Intel Xeon).", "r²SCAN single point, 15 runs: from 19 s (51 atoms, 45 k-points, light settings) to 5.0 min (102 atoms, 36 k-points, spin-polarised, light settings) on 16 vCPUs (Intel Xeon), summing to 21 min.", "r²SCAN relaxation (51 atoms, 63 k-points, 5 steps): 1.8 min on 16 vCPUs (Intel Xeon).", "r²SCAN single point with band energies (51 atoms, 63 k-points, bands at 71 k-points): 1.9 min on 16 vCPUs (Intel Xeon).", "Together these used 6.7 vCPU-hours."]}}